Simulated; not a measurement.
{"formula": "AgPdF4", "space_group": "I4/mcm", "property": "band gap", "method": {"name": "HSE06, without phonons or spin–orbit coupling", "program": "dft", "known_error": "In our one test on a magnet of a 4d or 5d metal HSE06's gap was about 2 eV wider than the measured one, and in 44 magnetic insulators of 3d metals it missed by 0.7 eV on average."}, "notes": ["Coordinates of k are in the reciprocal axes of the conventional cell.", "The remaining notes are on the crystal's structure and ground state.", "Without a U, r²SCAN can turn an insulating oxide or halide with moments into a metal.", "r²SCAN can give a metal moments that are too large, or that the real one lacks, and can choose the wrong order."], "caution": "The crystal's structure or ground state is in some doubt; see the notes after the results.", "values": {"band_gap_eV": 0.85, "gap_type": "direct", "valence_top_at": "zone-boundary point k = (0.5, 0.5, 0)", "conduction_bottom_at": "zone-boundary point k = (0.5, 0.5, 0)", "least_direct_gap_eV": 0.85, "sizes_of_the_largest_moments_within_atomic_spheres_μB": {"Pd": 0.61}}, "structure": {"cell": {"a": 5.407, "c": 11.031}, "sites": [["Ag", "4a", 0, 0, 0.25], ["Pd", "4d", 0, 0.5, 0], ["F", "16l", 0.1902, 0.6902, 0.1183]], "relaxed_in": "r²SCAN", "starting_structure": "a calculated one from the Open Quantum Materials Database"}, "ground_state": {"method": "r²SCAN", "program": "dft", "energy_above_hull_meV_per_atom": 55, "band_gap_eV": 0.0, "magnetic_order": "ferromagnetic", "kind_of_order_is_decided_in_this_method": false}, "notes_on_the_results": {"notes": ["Both edges belong to the minority spin.", "The structure was relaxed as a metal's, since r²SCAN leaves it no gap.", "The remaining notes are on the crystal's structure and ground state.", "Another structure of this formula, one from Alexandria in space group P2_1/c, lies 44 meV per atom below the crystal.", "The magnetic order is undecided, since the lowest states are too close to rank with confidence."]}, "run_times": {"this_property": ["HSE06 single point with band energies, 3 runs (12 atoms, 5×5×5 k-mesh, spin-polarised): from 44 s to 77 s (both of those: bands at 11 k-points) on 16 vCPUs (AMD EPYC), summing to 3.0 min.", "PBEsol+U single point, 2 runs (12 atoms, 16 k-points, spin-polarised): 5 to 6 s each on 4 vCPUs (AMD EPYC).", "PBEsol+U search for the lowest filling of the orbitals (12 atoms, 16 k-points, spin-polarised, light settings): 38 s on 4 vCPUs (AMD EPYC).", "Together these used 52 vCPU-minutes."]}}